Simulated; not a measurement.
{"series": "XPS lines: the O vacancy in a stack of HfO₂/SiO₂ on Si₀.₇₅Ge₀.₂₅(001), by its depth at interface 1, the upper (001) face of Si₀.₇₅Ge₀.₂₅ under SiO₂", "what_changes": "its depth. The atom with the hole differs too, as each member says", "about": "These values are gathered from the members' own records, and the series may have further members that aren't given here. A pair of members is compared in the methods that have both. The methods disagree on it if two put it in opposite orders, each by more than any stated margin, and it's otherwise too close to tell if one is within that margin. Signs are counted likewise. A percentage is null where the mean size is within the margin. Agreement between methods doesn't show that they're right.", "quantities": [{"quantity": "the change that the defect makes in an atom's O 1s binding energy, in eV, with the defect in charge 0", "methods_and_checks": ["XPS binding energies by ΔSCF in VASP 6.6.1, with plane waves to 420 eV and PAW potentials, in the screened hybrid HSE06, the meta-GGA r²SCAN and the GGA PBEsol, each self-consistent. A binding energy is the total energy with one core electron taken from one atom, less the ground state's, with the atoms held. The valence electrons relax about the hole. The hole is spherical and has no spin, and the other core electrons are frozen, so there are no multiplets, spin–orbit splittings, satellites or widths. The structures were relaxed beforehand in our DFT code's HSE06. The runs have the one k-point (¼, ¼, ¼). The electron leaves the cell, and the hole's periodic images are removed by this study's own solution of Komsa and Pasquarello's model, with the layers' calculated optical permittivities. That leaves a lone hole at its nearest interface, with the thick layer on each side going on for ever, and with any layer of under 8.5 Å between them as it is. No layer has free carriers. The defect has the lowest form that a search found near its site, from starts that were built by rule or proposed by learned potentials. It's named as it was built, and its bonds show what it became. Only a few of the added and near atoms have a hole. Most near ones were picked for a bond to an added atom or for the largest change of their potential in our DFT code, so they aren't typical. Each charge has the spin that a search for lower electronic states found in our DFT code, and keeps it with the hole. Of the charges that stayed at the defect, those given are up to three that HSE06 has lowest as the Fermi level crosses the gap of Si₀.₇₅Ge₀.₂₅, with the one at its top, and the neutral one of a bare O vacancy. None under −4 was tried, and those over +4 only for some impurities and added protons. The defect's own images are removed by that model too, with static permittivities, and its cell is lined up with the clean stack at the far atoms. Each binding energy is calculated as a difference from the same line in a gas, and put on an absolute scale by the measured O 1s at 539.9 eV in H₂O (as given in Huang, J. Chem. Theory Comput., 20, 7990, 2024). A shift uses no measured value. The valence edge of Si₀.₇₅Ge₀.₂₅ is its bulk's, at the layer's middle in the clean stack, in each functional's own bands, and a crystal's includes spin–orbit coupling. Its distance from this cell's last filled level is our DFT code's, with r²SCAN's for PBEsol. A measurement from the Fermi level is higher by that level's height over the edge. Against measurements, this study's HSE06 values (r²SCAN's at metals) were off on average by 0.32 eV (28.4%) in 55 shifts of atoms at interfaces or defects (with the right sign in 50 of the 51 of 0.3 eV or more), 0.33 eV (12.1%) in 16 shifts between layers (with the right sign in 16 of the 16 of 0.3 eV or more) and 0.42 eV (42% of a typical shift of 1 eV) in 38 lines counted from another element's or from a metal's Fermi level. Our marks are 25% with nine right signs in ten for each of the first two groups, and 0.5 eV for the third. By those, the first misses. Without GeO₂'s values, whose miss led us to change Ge's PAW file, the first group was 0.29 eV (26.6%) off, and the first misses. 49 more measured values have no calculated one. A measured peak's assignment to a bonding is itself often inferred, and some were measured on another shell, as Ga's and Ge's 3d. Of the shifts in the first two groups, O's 12 were 0.50 eV (32.1%) off. As a test of the frozen core, HSE06's shifts between gas molecules were set against all-electron ΔSCF in PySCF: O 1s was, on average over 15 shifts, 0.02 eV (1%) off. Each value is one atom's, in one small model, and atoms of one bonding differ by a few tenths of an eV in a glass. The core is frozen but for the hole."], "members": [{"member": "a vacancy of O (built at O99), at interface 1: O106, 2.2 Å from the defect's centre, with bonds to two Si", "HSE06": -0.08, "r²SCAN": -0.09, "PBEsol": -0.09}, {"member": "a vacancy of O (built at O220), 2.2 Å into the amorphous SiO₂ from interface 1: O236, 2.6 Å from the defect's centre, with bonds to two Si", "HSE06": -0.39, "r²SCAN": -0.4, "PBEsol": -0.39}], "agreement": {"margin": 0.1, "all methods": {"on_each_member's_sign": {"agree": 1, "disagree": 0, "too_close_to_tell": 1}, "on_each_pair's_order": {"agree": 1, "disagree": 0}}, "r²SCAN against HSE06": {"on_each_member's_sign": {"agree": 1, "disagree": 0, "too_close_to_tell": 1}, "on_each_pair's_order": {"agree": 1, "disagree": 0}, "mean_difference": -0.01, "mean_absolute_difference_as_percent_of_the_mean_size": 4.3, "mean_absolute_difference_in_changes_between_members_as_percent_of_their_mean_size": 0.0}, "PBEsol against HSE06": {"on_each_member's_sign": {"agree": 1, "disagree": 0, "too_close_to_tell": 1}, "on_each_pair's_order": {"agree": 1, "disagree": 0}, "mean_difference": -0.005, "mean_absolute_difference_as_percent_of_the_mean_size": 2.1, "mean_absolute_difference_in_changes_between_members_as_percent_of_their_mean_size": 3.2}}}, {"quantity": "the change that the defect makes in an atom's Si 2p binding energy, in eV, with the defect in charge 0", "methods_and_checks": ["XPS binding energies by ΔSCF in VASP 6.6.1, with plane waves to 420 eV and PAW potentials, in the screened hybrid HSE06, the meta-GGA r²SCAN and the GGA PBEsol, each self-consistent. A binding energy is the total energy with one core electron taken from one atom, less the ground state's, with the atoms held. The valence electrons relax about the hole. The hole is spherical and has no spin, and the other core electrons are frozen, so there are no multiplets, spin–orbit splittings, satellites or widths. The structures were relaxed beforehand in our DFT code's HSE06. The runs have the one k-point (¼, ¼, ¼). The electron leaves the cell, and the hole's periodic images are removed by this study's own solution of Komsa and Pasquarello's model, with the layers' calculated optical permittivities. That leaves a lone hole at its nearest interface, with the thick layer on each side going on for ever, and with any layer of under 8.5 Å between them as it is. No layer has free carriers. The defect has the lowest form that a search found near its site, from starts that were built by rule or proposed by learned potentials. It's named as it was built, and its bonds show what it became. Only a few of the added and near atoms have a hole. Most near ones were picked for a bond to an added atom or for the largest change of their potential in our DFT code, so they aren't typical. Each charge has the spin that a search for lower electronic states found in our DFT code, and keeps it with the hole. Of the charges that stayed at the defect, those given are up to three that HSE06 has lowest as the Fermi level crosses the gap of Si₀.₇₅Ge₀.₂₅, with the one at its top, and the neutral one of a bare O vacancy. None under −4 was tried, and those over +4 only for some impurities and added protons. The defect's own images are removed by that model too, with static permittivities, and its cell is lined up with the clean stack at the far atoms. Each binding energy is calculated as a difference from the same line in a gas, and put on an absolute scale by the measured Si 2p at 107.3 eV in SiH₄ (as given in Ozaki, arXiv:1607.05544, 2016). A shift uses no measured value. The valence edge of Si₀.₇₅Ge₀.₂₅ is its bulk's, at the layer's middle in the clean stack, in each functional's own bands, and a crystal's includes spin–orbit coupling. Its distance from this cell's last filled level is our DFT code's, with r²SCAN's for PBEsol. A measurement from the Fermi level is higher by that level's height over the edge. Against measurements, this study's HSE06 values (r²SCAN's at metals) were off on average by 0.32 eV (28.4%) in 55 shifts of atoms at interfaces or defects (with the right sign in 50 of the 51 of 0.3 eV or more), 0.33 eV (12.1%) in 16 shifts between layers (with the right sign in 16 of the 16 of 0.3 eV or more) and 0.42 eV (42% of a typical shift of 1 eV) in 38 lines counted from another element's or from a metal's Fermi level. Our marks are 25% with nine right signs in ten for each of the first two groups, and 0.5 eV for the third. By those, the first misses. Without GeO₂'s values, whose miss led us to change Ge's PAW file, the first group was 0.29 eV (26.6%) off, and the first misses. 49 more measured values have no calculated one. A measured peak's assignment to a bonding is itself often inferred, and some were measured on another shell, as Ga's and Ge's 3d. Of the shifts in the first two groups, Si's 36 were 0.20 eV (10.8%) off. As a test of the frozen core, HSE06's shifts between gas molecules were set against all-electron ΔSCF in PySCF: Si 2p was, on average over 5 shifts, 0.26 eV (12%) too large. Each value is one atom's, in one small model, and atoms of one bonding differ by a few tenths of an eV in a glass. The core is frozen but for the hole."], "members": [{"member": "a vacancy of O (built at O99), at interface 1: Si95, 1.3 Å from the defect's centre, with bonds to three Si and one O", "HSE06": -0.61, "r²SCAN": -0.66, "PBEsol": -0.57}, {"member": "a vacancy of O (built at O99), at interface 1: Si96, 1.3 Å from the defect's centre, with bonds to two Si, one Ge and one O", "HSE06": -0.65, "r²SCAN": -0.69, "PBEsol": -0.6}, {"member": "a vacancy of O (built at O220), 2.2 Å into the amorphous SiO₂ from interface 1: Si160, 1.2 Å from the defect's centre, with bonds to three O and one Si", "HSE06": -0.7, "r²SCAN": -0.78, "PBEsol": -0.72}, {"member": "a vacancy of O (built at O220), 2.2 Å into the amorphous SiO₂ from interface 1: Si251, 1.4 Å from the defect's centre, with bonds to three O and one Si", "HSE06": -0.68, "r²SCAN": -0.75, "PBEsol": -0.68}], "agreement": {"margin": 0.1, "all methods": {"on_each_member's_sign": {"agree": 4, "disagree": 0}, "on_each_pair's_order": {"agree": 0, "disagree": 0, "too_close_to_tell": 6}}, "r²SCAN against HSE06": {"on_each_member's_sign": {"agree": 4, "disagree": 0}, "on_each_pair's_order": {"agree": 0, "disagree": 0, "too_close_to_tell": 6}, "mean_difference": -0.06, "mean_absolute_difference_as_percent_of_the_mean_size": 9.1, "mean_absolute_difference_in_changes_between_members_as_percent_of_their_mean_size": null}, "PBEsol against HSE06": {"on_each_member's_sign": {"agree": 4, "disagree": 0}, "on_each_pair's_order": {"agree": 0, "disagree": 0, "too_close_to_tell": 6}, "mean_difference": 0.0175, "mean_absolute_difference_as_percent_of_the_mean_size": 4.2, "mean_absolute_difference_in_changes_between_members_as_percent_of_their_mean_size": null}}}]}